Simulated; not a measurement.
{"film": "amorphous In–Zn oxide (In:Zn = 5:1)", "defect": "one F in place of an O", "series": "F atoms in place of O in amorphous In–Zn oxide (In:Zn = 5:1), from site to site", "method": "Plane-wave PAW DFT in our DFT code, at the one k-point (¼, ¼, ¼) and at the film's own fixed lattice. r²SCAN found the structures, with the middle of a smooth cutoff at 330 eV in the searches and then at 540 eV. HSE06, DD-PBE0 and HISS are single points at those structures, at 510 eV. DD-PBE0 has 1/ε∞ = 0.244 of exact exchange, by the film's calculated ε∞, and HISS is a double range-separated hybrid. An even number of electrons was relaxed without spin, and then tested for a lower magnetic state in r²SCAN, but not in the hybrids. \"HSE06, relaxed\" is no single point, but has each structure converged again in HSE06. At each charge DFT relaxed starting structures about the site. Where a first round of those gave a form of the wanted sort, with an even number of electrons, a learned potential proposed more. The lowest form of that sort was taken, which needn't be the lowest in the cell. Where hops were searched, it then settled, step by step, into any lower minimum that it reaches with its charge kept, either over less than 0.2 eV or, if that minimum is no hop away, by a way no higher than its lowest hop. The film wasn't annealed about it. At +1 it's the ion F⁻ at the chosen O's site, or within 2.5 Å of it. At −1, r²SCAN searched for a form that traps two further electrons on metals, of which one lies within 4.2 Å of that site or of the ion. Where there is none, or the level (+1/−1) lies over the conduction edge, it's a shallow donor as far as this search shows, and any such trap is at most metastable. Its starts had the ion at or beside its site, so that form and level are for an ion that has had no time to diffuse away. Parting into a neutral vacancy and a distant ion is often lower, and is estimated apart, where both were calculated. That adds the vacancy's formation energy to that of the added ion that is its cell's lowest in r²SCAN, with no interaction or barrier. Charge 0 wasn't searched, since all three traps of one electron that we tested gave it to the band in a larger cell. A formation energy has the Fermi level at the same method's conduction edge, counts F from ½F₂ and O from ½O₂ at rest, and has Kumagai and Oba's correction for a charge's images. A level (q/q′) is the Fermi level at which those charges' lowest forms tie. Unless they say otherwise, levels are counted from the same method's conduction edge in the perfect cell, with its atoms at rest, so a positive one is in the band. The valence edge is that cell's highest filled level, and a level under it means that the holes would rather be in the band. Two charges' forms may lie at different places, and what is calculated from both then includes the energy of that move. The edges are from a 2×2×2 mesh through Γ. Electrons that spread over more than a quarter of the atoms are the band's, and give no value. Atoms' charges and spins, lengths and harmonic wavenumbers are r²SCAN's, the last with all but the defect's own atoms held. A free energy adds the ideal gases, those atoms' modes and an O₂'s spin states, less the chosen O's three modes for each O of the film that those atoms include or replace, and no other change in the film's vibrations or edges. To see whether the glass itself had relaxed, each of r²SCAN's forms was undone and relaxed, which can miss a gain. A form one hop away wasn't, and may include one. It's the end of a hop that was recorded, and others may end lower. In, Ga and Zn count as bonded to O, F or N within 2.65, 2.35 and 2.5 Å, and to Cl within 0.35 more. Two anions are bonded within 2.1 Å, or 2.3 with Cl. A metal's count of O leaves out an added O₂. Its bond to O is broken or made if it passes that length by 0.15 Å on both sides. Coordinates are in Å from the middle of the defect's anions, or from the O that has most of a lone hole, as are a form's distances to the chosen site and to other forms. The film's change leaves out any atom that is added or taken out, with its bonds.", "film's_making": "The film is modelled by 7 cubic, periodic and stoichiometric cells of 174 atoms, with no surface and no hydrogen of their own. A learned potential cooled each from a melt, at 30 K/ps from 1,900 to 700 K, at no pressure. Most compositions were cooled more slowly, but those like this one then tend to crystallise. 1 more of this film's cells was dropped for beginning to crystallise. r²SCAN relaxed the cells to zero pressure, though a cube keeps a shear stress of about 1 GPa, and aged them: it put a vacancy (neutral, and +2) or a proton at each O, or a hydride beside each metal atom, relaxed, undid that and relaxed again, and kept any form that was over 0.04 eV lower with no O–O or metal–metal bond. A wider search can still find lower ones. A sputtered or ALD film isn't made so, and its structure may differ.", "known_errors": "At 30 sites of ten such defects in three compositions, r²SCAN's search was repeated with up to twice the starts and other random shakes. Of their 55 forms, 51 kept their energy within 0.05 eV. The other four differed by 0.3 to 0.5 eV (20 to 35% of r²SCAN's mean gap), two each way, so a search can miss a lower form. The two that fell were among the five traps beside F or Cl, so the level (+1/−1) may well be too high, there by 0.15 eV. In cells four times as large, relaxed again in r²SCAN at the lower cutoff and with no new search, 55 formation energies moved by 0.13 eV, and 39 levels by 0.12 (root mean squares; both about 9% of that gap). Those of charged added O, of two holes and of two trapped electrons moved by up to 0.5. At the same structures, 16 r²SCAN levels differed in VASP by 0.04 eV, and 47 formation energies by 0.08 (root mean squares; 3 and 6% of that gap). From each method's conduction edge, 27 two-electron levels of added O, and of N, F or Cl in an O's place, lay on average 0.60 eV higher in r²SCAN than in the RPA with G₀W₀'s edge, and 0.42 higher in HSE06 (20 and 14% of G₀W₀'s gap). DD-PBE0's and HISS's differed from the RPA's by 2 and 4% of it (root mean squares).", "lab_check": "No energy or level of this defect in an amorphous film was compared with a measurement, so those and their trends with composition are unchecked. In crystals, the enthalpies of making ZnF₂ and GaF₃ from their metals' oxides and F₂, with O₂ given off, were compared with measured ones, at 298 K and with r²SCAN's harmonic modes. HSE06's were 2.5% off (0.05 eV for each F; a root mean square), within our bar of 0.2 eV, r²SCAN's and DD-PBE0's 3%, and HISS's 6%. In crystalline In₂O₃ and ZnO, r²SCAN's search found no form that traps further electrons. That agrees with measured films of In₂O₃ and (Mg,Zn)O, in which F is a shallow donor, though most of their F gives no carrier. HSE06's gap of amorphous InGaZnO₄ is 21% under measured ones, and DD-PBE0's and HISS's are 8 to 9% over.", "cell": {"atoms": "In60 Zn12 O102", "side_Å": 13.24, "film's_density_g/cm³": 6.63}, "site": "cell 3, site 139 (In3Zn), an O that was chosen at random, apart from its cell's others", "that_O_in_the_perfect_film": {"its_metals_(and_how_many_O_each_has)": "Zn at 2.07 Å (4 O), In at 2.16 Å (5 O), In at 2.19 Å (6 O), In at 2.33 Å (6 O)", "Bader_charge_e": -1.31, "electron's_potential_energy_over_the_mean_at_O_eV": -0.2, "atoms_within_3.5_Å_of_it_xyz": "O 0.00 0.00 0.00; Zn -1.53 1.19 0.74; In 0.45 -1.40 1.59; In -1.17 -1.49 -1.10; In 1.06 0.76 -1.94; O 2.68 0.92 -0.38; O -0.11 2.58 1.31; O -0.82 -0.20 -2.77; O -0.71 -2.80 0.48; In 1.96 1.67 1.50; O -2.91 -0.31 -0.88; O 1.93 -0.18 2.46; O -0.34 2.30 -2.14; O 1.94 -2.47 0.54; O -2.45 0.19 2.07; In 3.14 -1.27 -0.71"}, "cell's_gap_eV": {"r²SCAN": 0.94, "HSE06": 1.91, "DD-PBE0": 2.54, "HISS": 2.8, "HSE06, relaxed": 2.0}, "calculated_static_permittivity_in_the_correction": 15.4, "charges": [{"charge": "+1", "starting_structures": "35", "it_is": "a fluoride ion", "its_anions": [{"atom": "F", "its_metals_(and_how_many_O_each_has)": "In at 2.19 Å (5 O), In at 2.26 Å (5 O), In at 2.58 Å (5 O)", "Bader_charge_e": -0.81}], "from_the_chosen_site_Å": 0.35, "film's_change": {"furthest_move": "Zn by 1.21 Å", "move_over_0.5_Å": "1 Zn, 10 O and 6 In", "bonds_broken": "6 In–O and 1 Zn–O", "bonds_made": "11 In–O and 3 Zn–O"}, "atoms_within_3.5_Å_xyz": "F 0.00 0.00 0.00; In -1.45 -1.42 -0.82; In 0.78 0.87 -1.93; In 0.31 -1.60 1.99; O 2.39 0.99 -0.40; O -1.07 -0.20 -2.58; O -1.46 -2.12 1.13; O 1.57 -2.44 0.46; O 1.76 -0.21 2.57; In 2.79 -1.21 -0.73; In 2.19 1.65 1.67; O -0.66 2.36 -2.08; O -3.20 -0.19 -0.84; O -0.08 -2.72 -1.95; O 2.10 -0.70 -2.65", "its_own_atoms'_wavenumbers_cm⁻¹": [350, 260, 156], "formation_energy_eV": {"r²SCAN": -1.93, "HSE06": -1.62, "DD-PBE0": -1.35, "HISS": -1.08, "HSE06, relaxed": -1.57}, "of_which_the_images'_correction_in_r²SCAN_eV": 0.05, "to_add_for_a_free_energy_eV": {"against": "1 bar of F₂ and 0.2 bar of O₂"}}, {"charge": "−1", "starting_structures": "61, of which 42 shared their charge with a band, or had no bond to hold it", "it_is": "a fluoride ion, with two electrons trapped near it", "its_anions": [{"atom": "F", "its_metals_(and_how_many_O_each_has)": "In at 2.12 Å (5 O), In at 2.30 Å (5 O), In at 2.65 Å (6 O)", "Bader_charge_e": -0.82}], "trapped_electrons": {"of_the_highest_filled_level": "In with 4 O has 19% (and gains 0.60 e), In with 4 O has 14% (and gains 0.42 e)", "closest_of_those_metals": "In–In at 2.70 Å, against 3.14 in the perfect film"}, "from_the_chosen_site_Å": 1.42, "film's_change": {"furthest_move": "In by 2.60 Å", "move_over_0.5_Å": "4 In, 2 Zn and 11 O", "bonds_broken": "10 In–O and 3 Zn–O", "bonds_made": "11 In–O and 3 Zn–O"}, "atoms_within_3.5_Å_xyz": "F 0.00 0.00 0.00; In 0.63 1.62 -1.22; In 0.04 -2.28 0.22; O 1.39 -1.34 1.63; O -0.52 -1.71 -1.89; In 2.62 -0.36 0.19; In -1.59 1.51 1.52; O -1.05 2.50 -0.36; O 2.09 0.14 -1.83; In -0.14 -0.37 2.80; O 2.18 1.79 0.52; O -1.30 -1.89 1.77; O 2.03 -2.47 -0.74; O -0.49 1.12 -3.05; O -3.25 0.76 0.27", "its_own_atoms'_wavenumbers_cm⁻¹": [407, 244, 195], "trapped_electrons'_Kohn–Sham_level_from_the_conduction_edge_eV": {"r²SCAN": 0.06, "HSE06": -0.41, "DD-PBE0": -1.0, "HISS": -0.87}, "formation_energy_eV": {"r²SCAN": 0.81, "HSE06": 0.93, "DD-PBE0": 0.64, "HISS": 0.86}, "of_which_the_images'_correction_in_r²SCAN_eV": 0.11, "to_add_for_a_free_energy_eV": {"against": "1 bar of F₂ and 0.2 bar of O₂"}}], "between_the_charges'_forms_in_r²SCAN_Å": {"+1 and −1": 1.3}, "levels_from_the_conduction_edge_eV": {"(+1/−1)": {"r²SCAN": 1.37, "HSE06": 1.28, "DD-PBE0": 0.99, "HISS": 0.97}}, "stablest_of_these_charges_at_the_conduction_edge,_before_any_hop": {"r²SCAN": "+1", "HSE06": "+1", "DD-PBE0": "+1", "HISS": "+1"}, "those_methods_agree_on_it": true, "formation_energy_of_this_site's_bare_vacancy,_before_any_settling_elsewhere,_by_charge_eV": {"+2": {"r²SCAN": 1.79, "HSE06": 1.9, "DD-PBE0": 2.48, "HISS": 3.03, "HSE06, relaxed": 1.97}, "0": {"r²SCAN": 3.65, "HSE06": 3.64, "DD-PBE0": 3.68, "HISS": 4.42, "HSE06, relaxed": 3.59}}, "energy_of_filling_it_from_½F₂,_with_electrons_at_the_conduction_edge_eV": {"from charge 0 to +1": {"r²SCAN": -5.58, "HSE06": -5.26, "DD-PBE0": -5.03, "HISS": -5.49, "HSE06, relaxed": -5.17}, "from charge +2 to +1": {"r²SCAN": -3.72, "HSE06": -3.53, "DD-PBE0": -3.82, "HISS": -4.11, "HSE06, relaxed": -3.54}}, "if_it_parts_into_that_vacancy_and_a_distant_ion": {"added_ions_compared_in_this_cell": 2, "formation_energy_of_the_lowest_at_−1_eV": {"r²SCAN": -2.47, "HSE06": -2.38, "DD-PBE0": -2.66, "HISS": -3.03, "HSE06, relaxed": -2.47}, "its_sum_with_the_neutral_vacancy's_eV": {"r²SCAN": 1.18, "HSE06": 1.26, "DD-PBE0": 1.02, "HISS": 1.38, "HSE06, relaxed": 1.13}, "that_sum_over_the_searched_form_at_−1_eV": {"r²SCAN": 0.37, "HSE06": 0.34, "DD-PBE0": 0.38, "HISS": 0.52}, "level_(+1/−1)_with_that_sum,_from_the_conduction_edge_eV": {"r²SCAN": 1.56, "HSE06": 1.44, "DD-PBE0": 1.18, "HISS": 1.23, "HSE06, relaxed": 1.35}, "note": "The bare vacancy is shallow in r²SCAN, so the band may take its electrons."}, "notes": ["At charge +1, this is the form into which it settled while its hops were searched, 0.25 eV under the first search's lowest in r²SCAN. ", "At charge +1, the film doesn't go back once the defect is undone, but in r²SCAN stays 0.10 eV over where it began.", "At charge −1, in r²SCAN, the highest filled level lies over the conduction edge or within 0.3 eV of it, so in a larger cell the band may take its electrons.", "At charge −1, relaxing in HSE06 led to another structure, with a move of 1.0 Å, so that has no value.", "At charge −1, the film doesn't go back once the defect is undone, but in r²SCAN stays 1.13 eV over where it began.", "In r²SCAN, HSE06, DD-PBE0 and HISS it's a shallow donor here, unless the ion can leave its site behind, and this form at −1 is at most metastable."], "note_on_the_runs": "A run of rough relaxations has up to four, with the time of all and the steps of the longest.", "run_times": ["rough r²SCAN relaxations of a search, in our DFT code, 50 runs (174 atoms): 98 to 2,259 s each on 4 vCPUs (AMD EPYC, AMD EPYC 9755, Intel Xeon).", "relaxations with a learned potential, and not DFT (174 atoms): 8 s on one shared H100.", "r²SCAN relaxation and single point, in our DFT code, 6 runs (174 atoms): 198 to 599 s each on 8 vCPUs (AMD EPYC, AMD EPYC 9755, Intel Xeon).", "single points in HSE06, DD-PBE0, HISS, with the search for lower states, in our DFT code, 4 runs (174 atoms): 40 to 49 s each on one H100.", "HSE06 relaxation and single point, in our DFT code, 4 runs (174 atoms): 23 to 38 s each on one H100.", "r²SCAN force constants by finite differences, in our DFT code, 4 runs (174 atoms): 272 to 433 s each on 8 vCPUs (AMD EPYC, AMD EPYC 9755, Intel Xeon).", "the molecule F₂ in each method, with its modes, in our DFT code (2 atoms): 262 s on 8 vCPUs (AMD EPYC 9755).", "the molecule O₂ in each method, in our DFT code (2 atoms): 76 s on one H200.", "rough r²SCAN relaxations of a search, in our DFT code (174 atoms): 53 s on 8 vCPUs (AMD EPYC).", "single points in r²SCAN, HSE06, DD-PBE0, HISS, with the search for lower states, in our DFT code (174 atoms): 148 s on one H100.", "single points in HSE06, with the search for lower states, in our DFT code (174 atoms): 44 s on one H100."]}